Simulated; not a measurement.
{"formula": "Ca10AlTi8NbSi10O50", "space_group": "P-1", "property": "spin–orbit splittings at the band edges", "method": {"name": "r²SCAN with spin–orbit coupling", "program": "dft", "known_error": "In our tests on 11 semiconductors with no atom heavier than tellurium, r²SCAN's split-off energies were typically 5% under the measured ones (in Carrier and Wei, arXiv:cond-mat/0403409), while its gaps are usually too narrow, and its spin splittings have had only one test against measurement (Sakano et al., arXiv:1205.3005)."}, "notes": ["The bands, and so the gap, were made self-consistent with spin–orbit coupling, with no atom moved.", "The crystal has an inversion, which with time reversal keeps every level twofold, so no band's spins are split.", "But for a few atoms, the crystal's cell is nearly 5 copies of a smaller one. The smaller cell's bands and phonon branches are folded into this one's zone, so a gap may be direct, or a state or mode lie at Γ, only by that folding.", "Coordinates of k are in the reciprocal axes of the conventional cell.", "The remaining notes are on the crystal's structure and ground state.", "In a wide-gap oxide of Ti, V, Nb, Ta, Mo or W, the gap in r²SCAN is typically 0 to 15% below the measured edge of absorption, by our tests."], "values": {"r²SCAN_gap_without_the_coupling_eV": 3.38, "r²SCAN_gap_with_the_coupling_eV": 3.38, "valence_top_at": "near k = (0.5, 0.5, 0.17)", "conduction_bottom_at": "Γ", "valence_spin_splitting_meV": 0, "valence_spin_splitting_coefficient_α_eV_Å": 0, "conduction_spin_splitting_meV": 0, "conduction_spin_splitting_coefficient_α_eV_Å": 0}, "structure": {"cell": {"a": 6.573, "b": 7.038, "c": 21.963, "alpha": 86.77, "beta": 81.62, "gamma": 66.2}, "sites": [["Ca", "2i", 0.0651, 0.2335, 0.8684], ["Ca", "2i", 0.1379, 0.7538, 0.732], ["Ca", "2i", 0.2657, 0.2498, 0.4681], ["Ca", "2i", 0.3326, 0.7467, 0.3317], ["Ca", "2i", 0.4754, 0.2343, 0.068], ["Al", "1a", 0, 0, 0], ["Ti", "2i", 0.2009, 0.0013, 0.6], ["Ti", "2i", 0.2008, 0.5014, 0.6002], ["Ti", "2i", 0.3975, -0.0039, 0.2004], ["Ti", "2i", 0.3975, 0.4965, 0.1991], ["Nb", "1c", 0, 0.5, 0], ["Si", "2i", 0.0668, 0.7552, 0.8727], ["Si", "2i", 0.1382, 0.2514, 0.7278], ["Si", "2i", 0.2636, 0.7497, 0.4724], ["Si", "2i", 0.3341, 0.2486, 0.3275], ["Si", "2i", 0.454, 0.7547, 0.072], ["O", "2i", 0.0139, 0.2451, 0.9728], ["O", "2i", 0.0553, 0.383, 0.0862], ["O", "2i", 0.0572, 0.1191, 0.6849], ["O", "2i", 0.0697, 0.5917, 0.2249], ["O", "2i", 0.0958, 0.0831, 0.1735], ["O", "2i", 0.1009, 0.9094, 0.4259], ["O", "2i", 0.1263, 0.409, 0.3742], ["O", "2i", 0.1433, 0.8842, 0.9171], ["O", "2i", 0.1414, 0.6171, 0.515], ["O", "2i", 0.1877, 0.751, 0.6282], ["O", "2i", 0.2153, 0.2505, 0.572], ["O", "2i", 0.2594, 0.3853, 0.6854], ["O", "2i", 0.2527, 0.1157, 0.2849], ["O", "2i", 0.275, 0.5966, 0.8259], ["O", "2i", 0.2932, 0.9134, 0.0261], ["O", "2i", 0.3016, 0.088, 0.7736], ["O", "2i", 0.3338, 0.4061, 0.9746], ["O", "2i", 0.3402, 0.6154, 0.1147], ["O", "2i", 0.344, 0.8832, 0.515], ["O", "2i", 0.3868, 0.7469, 0.2279], ["O", "2i", 0.4089, 0.2479, 0.1717], ["O", "2i", 0.4552, 0.3819, 0.2848], ["O", "2i", 0.4576, 0.1185, 0.8851], ["O", "2i", 0.4716, 0.5891, 0.4258], ["O", "2i", 0.4972, 0.0887, 0.3738]], "relaxed_in": "r²SCAN", "starting_structure": "a calculated one from the Materials Project"}, "ground_state": {"method": "r²SCAN", "program": "dft", "energy_above_hull_meV_per_atom": 2, "magnetic_order": "none"}, "notes_on_the_results": {"notes": ["Without the coupling, neither edge is a threefold level that lies clear of the other bands, so no split-off energy is given."]}, "run_times": {"this_property": ["r²SCAN+SOC single point with band energies (80 atoms, 12 k-points, with a search for the band edges over many further k-points): 1.9 min on 16 vCPUs (AMD EPYC)."]}}